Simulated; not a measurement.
{"formula": "Sb2Te2Se", "space_group": "R-3m", "property": "electric field gradients and quadrupole couplings", "method": {"name": "r²SCAN+rVV10", "program": "dft", "known_error": "These runs use's own PAW data, which differ from the ground state's."}, "notes": ["The gradients are for atoms at rest. Vzz is the tensor's principal value of largest size. A coupling is the size of eQVzz/h, for the isotope's tabulated quadrupole moment Q (Stone, IAEA, INDC(NDS)-0833, 2021).", "Spin–orbit coupling is left out, which can move the gradients at and beside Sb and Te. In our tests it moved some heavy elements' by next to nothing, and Bi's in Bi₂Se₃ by over half.", "The remaining notes are on the crystal's structure and ground state.", "The ground state's two gaps alone don't show whether spin–orbit coupling has inverted the bands.", "Without spin–orbit coupling, a narrow gap in r²SCAN+rVV10 of a compound of Sb, Te, Hg or Tl can be too wide as well as too narrow.", "With spin–orbit coupling a gap in r²SCAN+rVV10 is usually too narrow, unless the bands are inverted, so it needn't be nearer the real one than the gap without."], "caution": "The crystal's structure or ground state is in some doubt; see the notes after the results.", "values": {"sites": {"Sb": {"Vzz_1e21_V_per_m2": -0.51, "asymmetry": 0.0, "Vzz_axis": "along c", "isotope": "121Sb", "quadrupole_coupling_size_MHz": 6.72, "highest_NQR_line_MHz": 2.02}, "Te": {"Vzz_1e21_V_per_m2": -2.09, "asymmetry": 0.0}, "Se": {"Vzz_1e21_V_per_m2": 3.91, "asymmetry": 0.0}}}, "structure": {"cell": {"a": 4.199, "c": 30.501}, "sites": [["Sb", "6c", 0, 0, 0.3919], ["Te", "6c", 0, 0, 0.218], ["Se", "3a", 0, 0, 0]], "relaxed_in": "r²SCAN+rVV10", "starting_structure": "a measured one from the Crystallography Open Database"}, "ground_state": {"method": "r²SCAN+rVV10", "program": "dft", "energy_above_hull_meV_per_atom": 0, "magnetic_order": "none"}, "notes_on_the_results": {"notes": ["By Löwdin's projections in the DFT code, Sb's p orbital along the axis of Vzz holds 0.89 electrons, and the two across it 0.88 each on average. These counts move charge from anions to cations, so they compare only between sites with like neighbours, and to about 0.03 electron. In our tests an imbalance of under 0.2 electron followed the gradient poorly.", "The remaining notes are on the crystal's structure and ground state.", "Learned potentials relaxed some other structures of this formula and put them higher, and DFT didn't calculate them, so one may still be lower."]}, "run_times": {"this_property": ["r²SCAN+rVV10 single point with electric field gradients (5 atoms, 3,267 k-points): 49 s on 4 vCPUs (Intel Xeon).", "r²SCAN+rVV10 single point with electric field gradients on a coarser k-mesh as a check (5 atoms, 1,350 k-points): 28 s on 4 vCPUs (Intel Xeon).", "r²SCAN+rVV10 single point (5 atoms, 338 k-points): 25 s on 4 vCPUs (Intel Xeon).", "Together these used 6.8 vCPU-minutes."]}}